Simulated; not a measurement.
{"formula": "Zr3SiO8", "space_group": "I-42m", "property": "Seebeck coefficient against doping and temperature", "of": {"carriers": "electrons"}, "method": {"name": "Boltzmann equation at a constant relaxation time, on HSE06's bands with spin–orbit coupling, as our own script fitted them to its levels and r²SCAN's", "program": "The DFT code and BoltzTraP2 26.3.1"}, "notes": ["BoltzTraP2 interpolated the bands from 132 k-points that symmetry leaves distinct, and misses further points near the edges by about 1 meV.", "Each mass is that of one parabolic band with as many electrons and the same conductivity or Seebeck coefficient.", "The values without an axis are for grains of all orientations side by side.", "While one sign of carrier conducts, the coefficient depends on how the relaxation time changes with energy, and not on its length. The second set of values has scattering in proportion to the density of states, which in doped crystals missed measurements by more, nearly always falling short, and sometimes had the wrong sign.", "Doping only moves the Fermi level in the static crystal's bands, which is crude at 10²¹ per cm³. Phonon drag and polarons are left out, and whether the crystal can be so doped or so heated isn't calculated.", "The remaining notes are on the crystal's structure and ground state.", "The gap in r²SCAN is typically 20 to 30% too narrow, by our tests."], "caution": "Some of these results are doubtful; see the notes after them.", "values": {"net_doping_per_cm3": [1e+18, 1e+19, 1e+20, 1e+21], "seebeck_coefficient_microvolt_per_K": {"300 K": [-634, -436, -247, -112], "600 K": [-758, -560, -364, -185], "900 K": [-819, -621, -423, -232]}, "seebeck_coefficient_with_scattering_by_density_of_states_microvolt_per_K": {"300 K": [-560, -362, -173, -14], "600 K": [-666, -467, -271, -90], "900 K": [-737, -538, -341, -153]}, "seebeck_coefficient_by_axis_microvolt_per_K": {"a": {"300 K": [-636, -439, -249, -114], "600 K": [-760, -562, -366, -186], "900 K": [-818, -620, -422, -230]}, "c": {"300 K": [-617, -419, -229, -95], "600 K": [-743, -545, -350, -176], "900 K": [-828, -630, -433, -248]}}, "conductivity_over_relaxation_time_1e18_per_ohm_m_s": {"300 K": [0.017, 0.17, 1.7, 13], "600 K": [0.011, 0.11, 1.1, 9.1], "900 K": [0.0074, 0.074, 0.74, 6.7]}, "conductivity_over_relaxation_time_by_axis_1e18_per_ohm_m_s": {"a": {"300 K": [0.023, 0.22, 2.2, 18], "600 K": [0.015, 0.15, 1.4, 12], "900 K": [0.01, 0.1, 0.99, 9.0]}, "c": {"300 K": [0.0062, 0.062, 0.59, 3.9], "600 K": [0.0034, 0.034, 0.33, 2.6], "900 K": [0.0023, 0.023, 0.22, 2.0]}}, "fermi_level_above_the_conduction_band_bottom_eV": {"300 K": [-0.12, -0.06, 0.0, 0.1], "600 K": [-0.33, -0.21, -0.09, 0.05], "900 K": [-0.56, -0.38, -0.21, -0.02]}, "conductivity_mass_in_electron_masses": {"300 K": [1.6, 1.7, 1.7, 2.1], "600 K": [2.6, 2.6, 2.6, 3.1], "900 K": [3.8, 3.8, 3.8, 4.2]}, "seebeck_mass_in_electron_masses": {"300 K": [3.0, 3.0, 3.1, 4.1], "600 K": [3.9, 3.9, 3.9, 4.2], "900 K": [4.2, 4.2, 4.2, 4.2]}, "highest_power_factor_over_relaxation_time_1e10_W_per_m_K2_s": {"300 K": 16, "600 K": 31, "900 K": 36}, "doping_at_that_power_factor_per_cm3": {"300 K": 1e+21, "600 K": 1e+21, "900 K": 1e+21}, "seebeck_coefficient_at_that_power_factor_microvolt_per_K": {"300 K": -112, "600 K": -185, "900 K": -232}, "gap_of_these_bands_eV": 5.65}, "structure": {"cell": {"a": 4.966, "c": 10.455}, "sites": [["Zr", "2a", 0, 0, 0], ["Zr", "4d", 0, 0.5, 0.25], ["Si", "2b", 0, 0, 0.5], ["O", "8i", 0.1893, 0.1893, 0.1613], ["O", "8i", 0.201, 0.201, 0.4161]], "relaxed_in": "r²SCAN", "starting_structure": "a calculated one from the Open Quantum Materials Database"}, "ground_state": {"method": "r²SCAN", "program": "dft", "energy_above_hull_meV_per_atom": 47, "magnetic_order": "none"}, "notes_on_the_results": {"notes": ["The bands are r²SCAN's, corrected by a fit to HSE06's own levels at 51 k-points. Near the edges the fit misses a point that is left out of it by about 8 meV, on average.", "The bands have a gap of 5.65 eV, against a gap of 4.53 eV in r²SCAN with spin–orbit coupling.", "Within 0.3 eV of their bottom, the conduction bands have minima at the zone-boundary point k = (0.5, 0.5, 0) (2 valleys), at the zone-boundary point k = (0.5, 0.5, 0.5) (2 valleys, with one spin, 0.08 eV higher) and at a point near k = (0.54, 0, 0.01) (4 valleys, 0.11 eV higher). Here k is in the reciprocal axes of the conventional cell. Valleys with a barrier of under 15 meV between them count as one. Where the coupling parts the spins, a valley that is named for a point may lie beside it.", "The highest power factor is sought among the dopings of 10¹⁷ to 10²¹ per cm³ that give the coefficient the carriers' own sign, and leave the Fermi level within 0.5 eV of the gap. At 300, 600 and 900 K it is still rising at one of those limits."], "on_the_method": {"known_error": "In our only tests with gaps over 1 eV in r²SCAN, on three oxides and TiCoSb, whose gaps reach 2.2 eV, it fell short of all 14 measured coefficients, typically by a third."}}, "run_times": {"this_property": ["r²SCAN+SOC single point with band energies, 3 runs (12 atoms, 75 k-points): from 10 s (bands at 15 k-points) to 29 s (bands at 127 k-points) on 16 vCPUs (AMD EPYC), summing to 52 s.", "r²SCAN+SOC single point with band energies (12 atoms, 75 k-points, bands at 8 k-points): 17 s on 4 vCPUs (AMD EPYC).", "Gaussian-process model of a hybrid's correction to the bands, 3 runs: 2 to 4 s each on 4 vCPUs (AMD EPYC), summing to 8 s.", "HSE06+SOC single point with band energies, 2 runs (12 atoms, 32 k-points, light settings): 1.7 min (bands at 19 k-points) and 2.6 min (bands at 24 k-points) on 16 vCPUs (AMD EPYC).", "BoltzTraP2, band interpolation and Boltzmann transport (12 atoms, 22 bands, 132 irreducible k-points): 14 s on 4 vCPUs (AMD EPYC).", "BoltzTraP2, band interpolation and search for valleys (12 atoms, 22 bands, 132 irreducible k-points): 4 s on 4 vCPUs (AMD EPYC).", "Together these used 85 vCPU-minutes."]}}